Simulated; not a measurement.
{"formula": "AuScGeS3", "space_group": "Cmcm", "property": "elastic stiffness", "method": {"name": "r²SCAN, from the stresses under strains of about 1% with the atoms relaxed, at 0 K", "program": "dft", "known_error": "In our tests of r²SCAN on semiconductors and insulators without moments, the bulk modulus was typically 6% from the measured one (167 crystals), and the shear modulus 4%, mostly too high (57)."}, "notes": ["The constants are the independent ones, in Voigt's notation, with x along a and y in the plane of a and b.", "The first three moduli are a polycrystal's, as Hill's means of Reuss's and Voigt's bounds, and they give the sound speeds and the Debye temperature. The hydrostatic bulk modulus is a single crystal's, in the limit of zero pressure. The minimum conductivity is Cahill's estimate of what vibrations alone would carry in the same solid fully disordered, at high temperature, and isn't the crystal's.", "An elastically stable crystal can still have unstable vibrations.", "The values leave out spin–orbit coupling."], "structure": {"cell": {"a": 3.738, "b": 13.53, "c": 9.896}, "sites": [["Au", "4c", 0, 0.3355, 0.25], ["Sc", "4a", 0, 0, 0], ["Ge", "4c", 0, 0.6799, 0.25], ["S", "4c", 0, 0.0563, 0.25], ["S", "8f", 0, 0.3688, 0.0187]], "relaxed_in": "r²SCAN", "starting_structure": "a calculated one from the Open Quantum Materials Database"}, "values": {"bulk_modulus_GPa": 56.6, "shear_modulus_GPa": 29.4, "young_modulus_GPa": 75.2, "poisson_ratio": 0.28, "elastically_stable": true, "elastic_constants_GPa": {"C11": 93.4, "C12": 34.9, "C13": 33.4, "C22": 68.4, "C23": 28.2, "C33": 192, "C44": 15.8, "C55": 28.2, "C66": 33.8}, "density_g_per_cm3": 5.45, "hydrostatic_bulk_modulus_GPa": 52.6, "bulk_modulus_bounds_GPa": [52.6, 60.7], "shear_modulus_bounds_GPa": [26.2, 32.7], "universal_anisotropy_index": 1.4, "bulk_over_shear_modulus": 1.93, "young_moduli_along_x_y_z_GPa": [73.6, 54.0, 175], "linear_compressibilities_along_x_y_z_per_TPa": [5.81, 10.6, 2.65], "longitudinal_sound_speed_km_per_s": 4.19, "transverse_sound_speed_km_per_s": 2.32, "mean_sound_speed_km_per_s": 2.59, "debye_temperature_K": 280, "minimum_lattice_thermal_conductivity_W_per_m_K": 0.65}, "ground_state": {"method": "r²SCAN", "program": "dft", "energy_above_hull_meV_per_atom": 96, "magnetic_order": "none"}, "notes_on_the_results": {"notes": ["The remaining notes are on the crystal's structure and ground state.", "At its size, the gap in r²SCAN is typically 20 to 40% too narrow, by our tests, and can be under half the real one."]}, "run_times": {"this_property": ["r²SCAN relaxation in a fixed cell for the elastic constants, 7 runs (12 atoms, 240 k-points): from 9 s (2 steps) to 28 s (6 steps) on 16 vCPUs (AMD EPYC), summing to 2.7 min."]}}